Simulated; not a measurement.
{"formula": "Bi2MnScO6", "space_group": "C2/c", "property": "band gap and magnetic moments under pressure", "method": {"name": "r²SCAN+U (U = 1.7 eV on Mn), from cells of slightly less and more volume with the shape and atoms relaxed, at 0 K", "program": "dft", "known_error": "In our tests of r²SCAN on nine mostly stiff crystals without moments, the gap's dE/d ln V was on average 1.0 eV from the measured one and its dE/dP 7 meV per GPa, though a soft crystal's error per GPa can be many times that, and those tests say nothing of a magnet's slopes."}, "notes": ["The slopes leave out spin–orbit coupling, which can change them.", "The remaining notes are on the crystal's structure and ground state.", "In our tests on oxides, the gap in r²SCAN with a U missed measured ones by 0.5 eV on average, and was about as often too wide as too narrow.", "r²SCAN+U can choose the wrong magnetic order, or give one to a crystal that really has none."], "caution": "Some of these results are doubtful; see the notes after them.", "structure": {"cell": {"a": 9.613, "b": 5.8, "c": 9.829, "beta": 107.38}, "sites": [["Bi", "8f", 0.1349, 0.213, 0.6241], ["Mn", "4c", 0.25, 0.25, 0], ["Sc", "4e", 0, 0.2213, 0.25], ["O", "8f", 0.094, 0.1651, 0.0846], ["O", "8f", 0.1516, 0.065, 0.8379], ["O", "8f", 0.1565, 0.4241, 0.3792]], "relaxed_in": "r²SCAN+U (U = 1.7 eV on Mn)", "starting_structure": "a calculated one from the Materials Project"}, "values": {"gap_slope_with_pressure_meV_per_GPa": -12.3, "gap_slope_with_log_volume_eV": 1.11, "least_direct_gap_slope_with_log_volume_eV": 0.42, "log_moment_slope_with_log_volume": 0.21, "hydrostatic_bulk_modulus_GPa": 90.5}, "ground_state": {"method": "r²SCAN+U", "program": "dft", "energy_above_hull_meV_per_atom": 33, "band_gap_eV": 1.91, "band_gap_with_spin_orbit_eV": 1.88, "magnetic_order": "antiferromagnetic", "kind_of_order_is_decided_in_this_method": false}, "notes_on_the_results": {"notes": ["With 2% less and more volume (steps of 0.02 in ln V), and the shape and atoms relaxed, in the same magnetic order, the pressure changes by +1.96 and −1.66 GPa, which is a bulk modulus of 90.5 GPa. Each 1% of volume changes a by 0.29%, b by 0.54% and c by 0.17%, and the angles too.", "The r²SCAN+U gap changes by −23 meV when squeezed and by +22 meV when stretched, so dE/d ln V is 1.11 eV and dE/dP is −12.3 meV per GPa.", "The least direct gap changes by −11 meV when squeezed and by +6 meV when stretched, so its dE/d ln V is 0.42 eV and its dE/dP is −4.6 meV per GPa. The two sides differ, so that slope is rough.", "The integral of the spin density's size, which is 0.43 μB per atom, changes by −0.42% when squeezed and by +0.41% when stretched, so d ln m/d ln V is 0.21.", "A slope of under 1 eV in the volume is within the method's error, so even its sign is unsure.", "The remaining notes are on the crystal's structure and ground state.", "The magnetic order is undecided, since the lowest states are too close to rank with confidence.", "The gap depends on the order: in r²SCAN+U and on the same k-points, another state, with a net moment of 4.0 μB per formula unit, has a gap that is 0.12 eV narrower."]}, "run_times": {"this_property": ["r²SCAN+U relaxation in a fixed cell, 9 runs (40 atoms, 84 k-points, spin-polarised): from 2.1 min (3 steps) to 11 min (6 steps) on 16 vCPUs, summing to 44 min.", "r²SCAN+U single point with band energies, 3 runs (40 atoms, 84 k-points, spin-polarised): from 55 s (bands at 83 k-points) to 2.6 min (bands at 52 k-points) on 16 vCPUs, summing to 5.9 min.", "Together these used 13 vCPU-hours."]}}